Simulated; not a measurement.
{"conductor": "VSi2 (C40)", "space_group": "P6_222 (180)", "shape": "a free-standing (10-10) film with both faces ending in Si that, as cut, lies 0.64 Å above the next layer, of Si", "atoms_in_the_bare_cut's_repeat": "V8Si18", "nominal_thickness_nm_at_r²SCAN's_lattice": 1.13, "series": ["The (10-10) films of VSi2 (C40) with both faces ending in Si that, as cut, lies 0.64 Å above the next layer, of Si", "Conductors' bare films of about 1.15 nm in thickness"], "about": "The ballistic conductance counts the channels that are open along the current, with the atoms at rest. It's the most that this perfect periodic structure could pass, with ideal contacts, and isn't a resistivity: a real line conducts far less once it's longer than a mean free path, and roughness can scatter its surface's states most.", "method": "Plane-wave PAW DFT in VASP, in r²SCAN, PBEsol and RPBE, at 450 eV, with the datasets Si and V_pv, about 15 Å of vacuum and no dipole correction. The structure is r²SCAN's, and in PBEsol and RPBE it's scaled evenly to that method's own bulk volume, without being relaxed again. The self-consistent run, which gives the work function, has a Gaussian smearing of 0.06 eV, and k-points that span 60 Å or more. In its fixed potential we took the bands and their slopes at 80 k-points in r²SCAN. Our own script then continued each level linearly across its cell of that mesh, found the chemical potential at 300 K, and averaged the number of open channels over the electrons' energies. The bulk's values are calculated likewise, along the same direction. The nominal thickness is that of a layer that holds the conductor's atoms at the bulk's mean volume for an atom. The excess energy is at 0 K, over as much of the bulk crystal as its atoms make, with the rest as diamond Si. That is a lower bound, as the conductor may form a richer compound before it can stand beside that element. 1 fΩ m² is 10⁻¹⁵ Ω m², and one quantum is 77.5 µS.", "structure_found_by": "It's a flat cut through the crystal. It keeps r²SCAN's bulk lattice along its plane, in the shortest repeat. PBEsol relaxed all its atoms, both as cut and from a shaken start with no symmetry. The shaken one ended no lower, to within 8 meV, so r²SCAN then relaxed the other. Longer repeats and other packings weren't searched, so it needn't be the lowest form, and a real film might reconstruct or break up. r²SCAN's relaxation has 0.1 eV of smearing, and k-points that span 40 Å or more. With those it also tried a start with parallel moments and one with mixed signs. The cell is 0.062 eV lower with moments, so it was relaxed again with them, and the other methods start from those. Each method's final run also started from larger moments, whose state is taken, with no further relaxation, if it's over 3 meV lower. Another magnetic order may be lower still.", "tests": "Our sums gave free electrons' exact conductance within 1% in one, two and three dimensions, but they can miscount at a node or a small gap, usually upwards, unless the mesh there is very fine. Several metals' bulk conductances are within about 1% of those that a second code, our DFT code, gave by another method, and CoSi's and CuAl2's within 3%. A finer mesh moved most tested bulks' by at most about 1%. In seven films, of Cu, Ru, Mo, NiAl, MoP, CoSi and NbAs, a cutoff of 600 eV, 5 Å more vacuum, denser k-points or a finer mesh for the bands moved r²SCAN's conductance by at most 1.1%, its excess energy by 0.4% and its work function by 0.03 eV (0.7%). ", "lab_check": "The conductance hasn't been checked against measurements. The work functions missed our check, on 24 clean faces of ten elements, in films of 1.5 nm or more, against Derry, Kern and Worth's recommended values (as arXiv:1902.07811 quotes them). On average r²SCAN's were 0.28 eV (5.9%) off, PBEsol's 0.20 eV (4.2%) and RPBE's 0.41 eV (8.7%), mostly too low, where our mark was 5%. Their changes between faces were 38 to 43% off, against a mark of 35%, though about 89% had the right sign.", "doubts": ["Some of these results are doubtful; see the notes after them."], "results": {"r²SCAN": {"ballistic_conductance_along": {"[1-210]": {"in_quanta_of_2e2_over_h_per_nm_of_width": 3.81, "per_area_of_the_cross_section_per_fOhm_m2": 0.26, "the_bulk's_per_fOhm_m2": 0.408, "over_the_bulk's": 0.638, "quanta_with_the_chemical_potential_shifted_by_eV": {"-0.2": 4.41, "-0.1": 3.97, "+0.1": 4.85, "+0.2": 5.0}, "percent_in_the_up_spin": 59, "conductivity_over_the_bulk's_if_all_states_had_one_lifetime": 0.75}, "[0001]": {"in_quanta_of_2e2_over_h_per_nm_of_width": 2.95, "per_area_of_the_cross_section_per_fOhm_m2": 0.201, "the_bulk's_per_fOhm_m2": 0.403, "over_the_bulk's": 0.5, "quanta_with_the_chemical_potential_shifted_by_eV": {"-0.2": 4.11, "-0.1": 3.47, "+0.1": 3.66, "+0.2": 4.37}, "percent_in_the_up_spin": 35, "conductivity_over_the_bulk's_if_all_states_had_one_lifetime": 0.233}}, "density_of_states_at_the_chemical_potential_per_eV_and_atom_of_the_conductor": 0.375, "the_bulk's_density_of_states": 0.635, "work_function_eV": 4.42, "excess_energy_eV_per_atom": 0.284, "excess_energy_per_nominal_surface_J_m2": 2.06, "moments_in_the_atoms'_spheres_muB": {"least": -0.02, "most": 0.45, "sum": 2.36}}, "PBEsol": {"lengths_scaled_by": 0.9987, "ballistic_conductance_along": {"[1-210]": {"in_quanta_of_2e2_over_h_per_nm_of_width": 4.91, "per_area_of_the_cross_section_per_fOhm_m2": 0.336, "the_bulk's_per_fOhm_m2": 0.43, "over_the_bulk's": 0.781, "quanta_with_the_chemical_potential_shifted_by_eV": {"-0.2": 4.67, "-0.1": 4.18, "+0.1": 4.15, "+0.2": 4.8}, "conductivity_over_the_bulk's_if_all_states_had_one_lifetime": 0.557}, "[0001]": {"in_quanta_of_2e2_over_h_per_nm_of_width": 5.03, "per_area_of_the_cross_section_per_fOhm_m2": 0.344, "the_bulk's_per_fOhm_m2": 0.437, "over_the_bulk's": 0.787, "quanta_with_the_chemical_potential_shifted_by_eV": {"-0.2": 4.67, "-0.1": 4.36, "+0.1": 4.14, "+0.2": 3.94}, "conductivity_over_the_bulk's_if_all_states_had_one_lifetime": 0.332}}, "density_of_states_at_the_chemical_potential_per_eV_and_atom_of_the_conductor": 0.826, "the_bulk's_density_of_states": 0.719, "work_function_eV": 4.4, "excess_energy_eV_per_atom": 0.292, "excess_energy_per_nominal_surface_J_m2": 2.13, "moments_in_the_atoms'_spheres_muB": "none"}, "RPBE": {"lengths_scaled_by": 1.0118, "ballistic_conductance_along": {"[1-210]": {"in_quanta_of_2e2_over_h_per_nm_of_width": 4.03, "per_area_of_the_cross_section_per_fOhm_m2": 0.272, "the_bulk's_per_fOhm_m2": 0.417, "over_the_bulk's": 0.654, "quanta_with_the_chemical_potential_shifted_by_eV": {"-0.2": 4.58, "-0.1": 4.27, "+0.1": 4.4, "+0.2": 4.72}, "percent_in_the_up_spin": 50, "conductivity_over_the_bulk's_if_all_states_had_one_lifetime": 0.552}, "[0001]": {"in_quanta_of_2e2_over_h_per_nm_of_width": 4.14, "per_area_of_the_cross_section_per_fOhm_m2": 0.28, "the_bulk's_per_fOhm_m2": 0.414, "over_the_bulk's": 0.676, "quanta_with_the_chemical_potential_shifted_by_eV": {"-0.2": 4.16, "-0.1": 4.33, "+0.1": 4.04, "+0.2": 4.36}, "percent_in_the_up_spin": 49, "conductivity_over_the_bulk's_if_all_states_had_one_lifetime": 0.287}}, "density_of_states_at_the_chemical_potential_per_eV_and_atom_of_the_conductor": 0.673, "the_bulk's_density_of_states": 0.732, "work_function_eV": 4.31, "excess_energy_eV_per_atom": 0.252, "excess_energy_per_nominal_surface_J_m2": 1.79, "moments_in_the_atoms'_spheres_muB": {"least": -0.01, "most": 0.2, "sum": 1.16}}}, "agreement_on_the_conductance_per_area": {"[1-210]": {"range_across_methods_as_percent_of_their_mean": 26, "it_is": "below the bulk's in every method"}, "[0001]": {"range_across_methods_as_percent_of_their_mean": 52, "it_is": "below the bulk's in every method"}}, "inside_the_film": {"about": "In r²SCAN. The shares of the conductance along [1-210] weigh each state by its projections on the atoms' spheres, which favour d orbitals.", "layers": 17, "spacings_of_the_top_layers_in_the_bulk_and_here_A": [[0.638, 0.579], [0.687, 0.588], [0.687, 0.624]], "percent_of_the_conductance_by_layer_from_the_top": [["Si2", 4.6], ["Si", 0.8], ["V2", 21.3], ["Si", 0.7], ["Si2", 0.8], ["V", 9.7], ["Si2", 0.6], ["Si", 0.4], ["V2", 22.1], ["Si", 0.4], ["Si2", 0.6], ["V", 9.7], ["Si2", 0.8], ["Si", 0.7], ["V2", 21.3], ["Si", 0.8], ["Si2", 4.6]]}, "structure_in_r²SCAN": {"repeat_A": [[4.5326, 0.0, 0.0], [0.0, 6.3219, 0.0]], "currents'_directions": {"[1-210]": [1.0, 0.0, 0.0], "[0001]": [0.0, 1.0, 0.0]}, "atoms_A": [["Si", 1.267, 3.02, 7.655], ["Si", 3.266, 5.409, 7.655], ["Si", 4.533, 7.376, 8.235], ["V", 3.436, 3.177, 8.822], ["V", 1.097, 5.252, 8.822], ["Si", 2.266, 7.376, 9.447], ["Si", 3.365, 5.275, 10.157], ["Si", 1.167, 3.154, 10.157], ["V", 4.533, 7.376, 10.822], ["Si", 3.378, 3.154, 11.414], ["Si", 1.155, 5.275, 11.414], ["Si", 2.266, 7.376, 12.055], ["V", 1.133, 3.172, 12.75], ["V", 3.399, 5.258, 12.75], ["Si", 4.533, 7.376, 13.445], ["Si", 1.111, 5.275, 14.086], ["Si", 3.421, 3.154, 14.086], ["V", 2.266, 7.376, 14.678], ["Si", 1.099, 3.154, 15.343], ["Si", 3.434, 5.275, 15.343], ["Si", 4.533, 7.376, 16.053], ["V", 3.363, 3.177, 16.678], ["V", 1.17, 5.252, 16.678], ["Si", 2.266, 7.376, 17.265], ["Si", 3.533, 5.409, 17.845], ["Si", 0.999, 3.02, 17.845]], "their_moments_muB": [0.04, 0.04, -0.02, 0.44, 0.44, 0.0, -0.02, -0.02, 0.17, 0.0, 0.0, -0.01, 0.11, 0.11, -0.01, 0.0, 0.0, 0.17, -0.02, -0.02, 0.0, 0.44, 0.44, -0.02, 0.04, 0.04]}, "notes_on_the_results": {"doubts": ["It has moments in r²SCAN, unlike the bulk in these runs. r²SCAN tends to overestimate a metal's moments, so they may be too large or spurious.", "The methods differ by over half on the largest moment, which is part of their spread."]}, "run_times": ["r²SCAN relaxation of a bulk crystal, in VASP, 4 runs (2 to 9 atoms): 14 to 182 s each on 16 vCPUs (AMD EPYC, Intel Xeon).", "r²SCAN bands of a bulk crystal, in VASP (9 atoms): 498 s on 32 vCPUs (AMD EPYC).", "PBEsol relaxation of a bulk crystal, in VASP, 4 runs (2 to 9 atoms): 5 to 96 s each on 16 vCPUs (AMD EPYC, Intel Xeon).", "PBEsol bands of a bulk crystal, in VASP (9 atoms): 171 s on 32 vCPUs (AMD EPYC).", "RPBE relaxation of a bulk crystal, in VASP, 4 runs (2 to 9 atoms): 10 to 122 s each on 16 vCPUs (AMD EPYC, Intel Xeon).", "RPBE bands of a bulk crystal, in VASP (9 atoms): 220 s on 32 vCPUs (AMD EPYC).", "PBEsol relaxation of a film, in VASP, 2 runs (26 atoms): 347 to 737 s each on 32 vCPUs (AMD EPYC, Intel Xeon).", "r²SCAN relaxation of a film, in VASP, 2 runs (26 atoms): 443 to 2,303 s each on 32 vCPUs (AMD EPYC).", "r²SCAN single point of a film, in VASP, 3 runs (26 atoms): 641 to 2,907 s each on 32 vCPUs (AMD EPYC, Intel Xeon).", "r²SCAN bands of a film, in VASP (26 atoms): 4,566 s on 32 vCPUs (AMD EPYC).", "r²SCAN single point of a bulk crystal, in VASP, 2 runs (2 to 9 atoms): 27 to 624 s each on 16 vCPUs (AMD EPYC).", "PBEsol bands of a film, in VASP (26 atoms): 1,945 s on 32 vCPUs (Intel Xeon).", "PBEsol single point of a film, in VASP (26 atoms): 807 s on 32 vCPUs (AMD EPYC).", "PBEsol single point of a bulk crystal, in VASP, 2 runs (2 to 9 atoms): 9 to 173 s each on 16 vCPUs (AMD EPYC, Intel Xeon).", "RPBE bands of a film, in VASP (26 atoms): 2,651 s on 32 vCPUs (AMD EPYC).", "RPBE single point of a film, in VASP (26 atoms): 922 s on 32 vCPUs (AMD EPYC).", "RPBE single point of a bulk crystal, in VASP, 2 runs (2 to 9 atoms): 9 to 253 s each on 16 vCPUs (AMD EPYC)."]}